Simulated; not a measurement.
{"formula": "Ag2CrV2S6", "space_group": "C2/m", "property": "Bader charges", "method": {"name": "r²SCAN, with Bader's analysis of the density", "program": "our DFT code", "known_error": "In our tests on over 100 crystals, our DFT code's and VASP's mean charges of an element differed by 0.01 e in the median, and by about 0.3 e at most, in perchlorates, where our DFT code's match a calculation with all the electrons."}, "notes": ["A Bader charge is not an oxidation state: in a salt it's usually smaller, and in an alloy it also counts how the atoms share the space.", "Our own script averages the atoms' charges, and gives any maximum of the density on a bond between two like atoms of a non-metal or metalloid to those atoms.", "The remaining notes are on the crystal's structure and ground state.", "r²SCAN can choose the wrong magnetic order, or give one to a crystal that really has none."], "caution": "The crystal's structure or ground state is in some doubt; see the notes after the results.", "values": {"mean_charges_e": {"Ag": 0.39, "Cr": 1.37, "V": 1.57, "S": -0.88}, "mean_basin_volumes_Å3": {"Ag": 26.2, "Cr": 9.3, "V": 9.1, "S": 23.2}}, "structure": {"cell": {"a": 5.839, "b": 10.261, "c": 7.54, "beta": 104.27}, "sites": [["Ag", "4g", 0, 0.1646, 0], ["Cr", "2c", 0, 0, 0.5], ["V", "4h", 0, 0.3583, 0.5], ["S", "4i", 0.3922, 0, 0.703], ["S", "8j", 0.1058, 0.1708, 0.3228]], "relaxed_in": "r²SCAN", "starting_structure": "a calculated one from the Alexandria database"}, "ground_state": {"method": "r²SCAN", "program": "our DFT code", "energy_above_hull_meV_per_atom": 34, "magnetic_order": "antiferromagnetic"}, "notes_on_the_results": {"notes": ["The remaining notes are on the crystal's structure and ground state.", "Calculated moments can open a gap as narrow as this crystal's in one that is really a metal, as r²SCAN's do in TaSe₂, though a real gap may also be wider."]}, "run_times": {"this_property": ["Our DFT code, r²SCAN single point with Bader charges (22 atoms, 240 k-points, spin-polarised): 2.2 min on 16 vCPUs (AMD EPYC)."]}}